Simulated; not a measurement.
{"formula": "SiTe", "space_group": "Cmc2_1", "property": "quasiparticle band gap", "method": {"name": "G₀W₀ from r²SCAN, without phonons or spin–orbit coupling, but for the values that name the coupling", "program": "dft", "known_error": "In our tests on 16 semiconductors with heavy atoms, none an oxide, G₀W₀ from r²SCAN missed the measured band gap by 0.2 eV on average without spin–orbit coupling, and by 0.13 with it."}, "notes": ["Those differ slightly, which adds to the error of any difference between the runs, and can by itself fail a check.", "For the gap with spin–orbit coupling, each band edge is moved as the coupling moves it in r²SCAN.", "The DFT code gives the quasiparticle levels, and our own scripts extrapolate them in plane waves and k-points and interpolate them onto a denser mesh of k-points.", "Coordinates of k are in the reciprocal axes of the conventional cell."], "values": {"band_gap_eV": 1.19, "gap_type": "indirect", "valence_top_at": "near k = (0.13, 1, 0.07)", "conduction_bottom_at": "zone-boundary point k = (0.5, 0.5, 0)", "least_direct_gap_eV": 1.35, "least_direct_gap_at": "zone-boundary point k = (0.5, 0.5, 0)", "numerical_error_eV": 0.06, "quasiparticle_weight_at_valence_top": 0.76, "quasiparticle_weight_at_conduction_bottom": 0.77, "gap_between_the_same_states_in_r²SCAN_eV": 0.68, "gap_between_the_same_states_with_bare_exchange_eV": 5.2, "band_gap_with_spin_orbit_eV": 1.13, "least_direct_gap_with_spin_orbit_eV": 1.32}, "measured": ["Measured on SiTe (amorphous): optical gap 1.24 eV (mobility edge to mobility edge transition, pump-probe reflectivity)."], "structure": {"cell": {"a": 3.839, "b": 14.692, "c": 4.066}, "sites": [["Si", "4a", 0, 0.0414, 0], ["Te", "4a", 0, 0.3496, 0.3936]], "relaxed_in": "r²SCAN+rVV10", "starting_structure": "a calculated one from the Alexandria database"}, "ground_state": {"method": "r²SCAN+rVV10", "program": "dft", "energy_above_hull_meV_per_atom": 58, "band_gap_eV": 0.66, "band_gap_with_spin_orbit_eV": 0.6, "magnetic_order": "none"}, "notes_on_the_results": {"notes": ["G₀W₀ starts from r²SCAN without rVV10, whose gap on this structure is 0.67 eV.", "On 144 k-points, with the screening and the empty bands cut off at 100 eV, G₀W₀'s gap is an unconverged 1.13 eV. Extrapolating the mesh, from 72 and 144 points, changes that by +0.01 eV. Extrapolating the basis, by runs with harder PAW files and cutoffs of up to 400 eV on a coarser mesh, and by a remainder that is fitted to higher cutoffs in small cells, changes it by +0.05 eV. An edge lies between the mesh's points, where the correction is interpolated. The numerical error is about ±0.06 eV, mostly from the basis."]}, "run_times": {"this_property": ["G₀W₀@r²SCAN quasiparticle energies with their ground state, 2 runs (4 atoms, 280 bands, 100 eV screening cutoff): 5 s (6 k-points) and 23 s (72 k-points) on 4 vCPUs (AMD EPYC).", "G₀W₀@r²SCAN quasiparticle energies with their ground state (4 atoms, 144 k-points, 280 bands, 100 eV screening cutoff): 17 s on 16 vCPUs (AMD EPYC).", "G₀W₀@r²SCAN quasiparticle energies with their ground state, 2 runs (4 atoms, 6 k-points): 54 s (572 bands, 165 eV screening cutoff) and 2.8 min (1,112 bands, 260 eV screening cutoff) on 4 vCPUs (AMD EPYC).", "G₀W₀@r²SCAN quasiparticle energies with their ground state (4 atoms, 6 k-points, 2,103 bands, 400 eV screening cutoff): 7.5 min on 16 vCPUs (AMD EPYC).", "r²SCAN+rVV10 single point with band energies, 2 runs (4 atoms, 216 k-points): 6 s (bands at 42 k-points) and 7 s (bands at 3 k-points) on 4 vCPUs (Intel Xeon).", "r²SCAN single point, 2 runs (4 atoms): 3 s (72 k-points) and 5 s (336 k-points) on 4 vCPUs.", "r²SCAN single point with band energies, 3 runs (4 atoms, 216 k-points): from 6 s (bands at 3 k-points) to 19 s (bands at 203 k-points) on 4 vCPUs (Intel Xeon), summing to 39 s.", "r²SCAN+SOC single point with band energies (4 atoms, 189 k-points, with a search for the band edges over many further k-points): 30 s on 4 vCPUs (Intel Xeon 6975P-C).", "Together these used 2.5 vCPU-hours."]}}